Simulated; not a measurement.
{"material": "amorphous SiO₂/largely crystalline HfO₂ with an oxide layer of 50% Mg and 50% Rb", "family": "dipole layers between amorphous silica and largely crystalline hafnia", "design": {"dopant": "Rb", "codopant": "Mg", "share": 50}, "added_cations_1e14_per_cm2": {"Mg": 3.63, "Rb": 3.63}, "method": "Learned potentials made this structure. NEP89 quenched the two films, and PET-MAD relaxed them, and then, with every mass set to 25 u, melted the middle of the stack at 5000 K, held it at 3200 K for 4.5 ps, cooled it to 1400 K in 9 ps and then to 100 K, and relaxed it. r²SCAN at 500 eV (PAW, Γ point, dipole correction) then relaxed it for up to 12 steps, towards 0.12 eV/Å. Atoms tagged 0 stayed where the potentials put them, and those tagged 2 moved as one body. The undoped stacks' and crystalline oxides' values were calculated beforehand in the DFT code, with the same PAW files. A threshold shift is the vacuum step of a blank, which is the same stack with a layer of HfO₂, less this stack's.", "check_against_measurements": "This method missed its check: for six elements, differences between mean shifts were 0.32 V off, where 0.25 was allowed and predicting no change gives 0.44. That supports a large change's direction, and not its size. The other quantities are unchecked. No measured shift was compared for Rb.", "limits": "There is no silicon channel, gate metal or fixed charge, and the layer was put at the interface by hand. The potentials have no explicit long-range electrostatics. PET-MAD's energies favour large dipoles more than r²SCAN's do, so it probably exaggerates differences between layers. The slab's free faces can set its gap. The melt's height is fixed by an assumed volume for each oxide, which the added thickness mostly repeats.", "note": "This is one small glass. Its step scatters from glass to glass by 0.6 to 1.2 V, depending on the layer, so only the mean of many is a prediction. A state's shares are as the DFT code divides it among the atoms, and another division would give other shares.", "zero_of_the_shifts": "The blank only adds HfO₂ to HfO₂, which should shift nothing, yet its vacuum step lies 0.26 ± 0.05 V from that of the stack with no layer, for an unknown cause. So the zero of these shifts is unsure by about that much, and those from the blank were mostly more negative than the measured ones.", "threshold_shift_of_all_cells_V": {"mean": -1.329, "standard_error": 0.092, "cells": 126, "mean_from_the_stack_with_no_layer": -1.071}, "r2SCAN": {"vacuum_step_hafnia_less_silica_eV": -0.978, "slab_gap_eV": 3.594, "highest_filled_state_shares": {"O": 0.93, "Si": 0.06, "Hf": 0.0, "Mg": 0.0, "Rb": 0.01}, "lowest_empty_state_shares": {"O": 0.5, "Si": 0.02, "Hf": 0.33, "Mg": 0.05, "Rb": 0.11}, "threshold_shift_V": -0.682, "largest_force_left_eV_per_angstrom": 0.096, "dopants": {"Mg": {"effective_coordination_number": 3.9, "oxygen_bond_angstrom": 1.982, "share_of_its_oxygens_on_Si": 0.59, "share_of_its_oxygens_on_Hf": 0.47}, "Rb": {"effective_coordination_number": 6.95, "oxygen_bond_angstrom": 2.947, "share_of_its_oxygens_on_Si": 0.75, "share_of_its_oxygens_on_Hf": 0.29}}, "Si_O_Si_bridges": 43, "oxygens_on_one_Si": 10, "O_O_bonds": 0}, "structure_from_the_learned_potentials": {"cell_angstrom": [10.5, 10.5, 29.0], "elements": "O O O O O O Si O O O O Si O Si O O O O O O Si Si O O O Si O O Si Si O O Si O O O Si Si O O O Si O Si O Si O O O O O Si Si Si O O Si Si O Si O Si O Si O O O Si O O O Si O Hf Hf O O Hf O Hf Hf O O Hf O O Hf O O O O O Hf Hf Hf O O O O O O Hf O Hf O O O Hf O Hf O Hf Hf Hf O O Hf O O O O O O Hf O O O O O O O O Hf O O O Hf Hf O O Hf Hf O O Mg O Rb O O Mg Mg O Rb Rb Mg O O Rb", "tags": "01110010100100101010101110010100001011001011010001100111001001001101110112221122112222222111111122212222122211122111112121111222112112212122211111111111111111", "positions_angstrom": [[5.513, 0.102, 5.687], [9.646, 0.756, 10.018], [0.859, 6.511, 13.866], [6.552, 7.033, 10.215], [1.048, 9.253, 6.45], [4.401, 6.578, 8.575], [4.283, 3.344, 9.818], [0.268, 1.223, 5.646], [6.219, 2.126, 12.488], [9.171, 1.807, 7.632], [7.974, 6.078, 5.517], [5.469, 2.389, 13.968], [6.774, 4.021, 6.496], [9.333, 6.546, 8.259], [8.015, 0.471, 12.064], [2.059, 8.61, 8.764], [8.515, 8.968, 10.467], [5.366, 3.629, 8.577], [9.113, 6.524, 9.875], [2.837, 3.448, 9.137], [5.238, 7.602, 9.486], [8.251, 4.642, 6.296], [4.63, 4.48, 10.953], [7.971, 7.14, 12.312], [4.268, 3.543, 13.459], [6.03, 10.327, 8.701], [4.247, 4.987, 6.533], [6.487, 0.625, 10.028], [10.263, 1.562, 8.784], [2.59, 8.614, 10.306], [8.074, 7.434, 7.704], [4.642, 2.486, 6.278], [9.298, 1.867, 6.012], [9.106, 3.44, 5.574], [10.364, 9.892, 12.253], [2.879, 0.58, 6.186], [6.438, 0.673, 11.696], [2.148, 7.099, 12.974], [4.71, 0.629, 8.16], [7.489, 8.835, 5.591], [2.724, 0.874, 12.935], [4.408, 0.924, 6.57], [1.764, 7.778, 11.478], [2.888, 1.176, 11.364], [7.22, 0.104, 7.647], [4.505, 4.87, 12.532], [5.75, 8.758, 8.464], [9.016, 5.047, 7.685], [2.831, 7.26, 6.63], [1.63, 2.132, 11.005], [2.528, 10.169, 10.756], [1.318, 0.357, 6.566], [1.547, 7.996, 7.356], [1.461, 3.514, 10.094], [3.255, 5.89, 12.868], [1.239, 4.755, 11.001], [7.268, 7.373, 6.271], [4.265, 6.544, 6.953], [5.411, 10.048, 12.056], [5.257, 3.793, 6.965], [1.049, 0.831, 8.103], [6.844, 6.863, 13.486], [5.643, 7.14, 6.311], [7.098, 10.354, 6.035], [4.186, 1.916, 10.664], [4.113, 8.117, 10.505], [0.276, 7.023, 7.639], [9.212, 10.255, 11.252], [7.87, 6.188, 14.635], [0.163, 3.083, 9.188], [8.124, 0.929, 5.374], [8.05, 7.464, 10.726], [9.393, 2.019, 19.578], [0.483, 1.914, 23.196], [0.483, 7.168, 23.194], [5.736, 3.067, 23.617], [3.938, 2.374, 17.908], [5.686, 3.519, 18.284], [9.237, 8.318, 23.619], [9.234, 9.754, 22.09], [0.559, 0.759, 19.444], [9.233, 10.015, 19.913], [2.228, 8.316, 23.62], [7.483, 7.17, 23.199], [7.482, 0.664, 21.609], [3.982, 0.664, 21.607], [2.233, 4.503, 22.097], [5.734, 8.318, 23.626], [9.234, 5.876, 23.567], [5.756, 4.743, 19.913], [2.229, 2.046, 19.797], [7.502, 10.174, 17.954], [5.704, 8.823, 18.389], [3.933, 6.257, 19.446], [7.589, 1.024, 19.453], [0.536, 9.799, 17.998], [7.486, 3.39, 21.803], [3.983, 5.916, 21.612], [0.486, 5.907, 21.614], [9.355, 7.278, 19.383], [0.485, 3.381, 21.805], [3.982, 7.166, 23.198], [5.73, 0.626, 23.564], [2.232, 9.751, 22.089], [4.965, 0.988, 14.558], [0.483, 8.631, 21.796], [2.236, 5.874, 23.568], [5.735, 4.507, 22.093], [3.918, 4.842, 17.997], [3.996, 0.914, 19.492], [4.093, 7.639, 17.928], [5.733, 9.755, 22.095], [9.237, 4.505, 22.096], [7.396, 6.172, 19.326], [2.065, 7.255, 19.4], [9.132, 4.738, 19.734], [9.808, 6.317, 15.222], [5.738, 10.031, 19.984], [2.231, 3.063, 23.625], [5.726, 7.296, 19.806], [3.984, 3.389, 21.808], [7.353, 7.686, 17.918], [2.27, 4.776, 20.03], [2.284, 3.509, 18.444], [6.263, 3.278, 15.068], [9.232, 0.624, 23.563], [3.984, 8.638, 21.81], [0.482, 0.657, 21.611], [9.848, 7.714, 16.498], [5.775, 2.032, 19.67], [7.482, 5.917, 21.615], [0.692, 4.862, 18.017], [9.132, 8.842, 18.108], [9.234, 3.066, 23.622], [5.731, 5.876, 23.567], [4.073, 10.138, 17.958], [7.484, 1.92, 23.192], [0.49, 6.104, 19.568], [7.482, 8.638, 21.808], [2.232, 0.621, 23.561], [3.982, 1.916, 23.193], [9.475, 3.498, 18.096], [2.289, 10.064, 19.989], [0.656, 2.304, 17.786], [1.648, 9.762, 12.707], [5.884, 5.622, 12.969], [1.245, 3.51, 13.375], [2.753, 8.426, 13.729], [5.963, 8.012, 14.119], [4.806, 9.618, 13.756], [2.456, 8.899, 18.407], [6.95, 5.071, 17.644], [7.976, 3.674, 10.305], [2.611, 0.844, 15.806], [7.45, 4.538, 15.764], [7.584, 2.609, 17.943], [9.416, 4.55, 16.106], [4.242, 6.258, 15.612]]}, "structure_after_r2SCAN": {"cell_angstrom": [10.5, 10.5, 29.0], "elements": "O O O O O O Si O O O O Si O Si O O O O O O Si Si O O O Si O O Si Si O O Si O O O Si Si O O O Si O Si O Si O O O O O Si Si Si O O Si Si O Si O Si O Si O O O Si O O O Si O Hf Hf O O Hf O Hf Hf O O Hf O O Hf O O O O O Hf Hf Hf O O O O O O Hf O Hf O O O Hf O Hf O Hf Hf Hf O O Hf O O O O O O Hf O O O O O O O O Hf O O O Hf Hf O O Hf Hf O O Mg O Rb O O Mg Mg O Rb Rb Mg O O Rb", "tags": "01110010100100101010101110010100001011001011010001100111001001001101110112221122112222222111111122212222122211122111112121111222112112212122211111111111111111", "positions_angstrom": [[5.513, 0.102, 5.687], [9.67, 0.75, 10.016], [1.08, 6.4, 13.685], [6.586, 7.017, 10.194], [1.048, 9.253, 6.45], [4.401, 6.578, 8.575], [4.293, 3.314, 9.8], [0.268, 1.223, 5.646], [6.322, 2.098, 12.448], [9.171, 1.807, 7.632], [7.974, 6.078, 5.517], [5.609, 2.336, 13.948], [6.774, 4.021, 6.496], [9.333, 6.546, 8.259], [8.103, 0.421, 12.068], [2.059, 8.61, 8.764], [8.542, 8.966, 10.394], [5.366, 3.629, 8.577], [9.147, 6.508, 9.869], [2.837, 3.448, 9.137], [5.268, 7.59, 9.475], [8.251, 4.642, 6.296], [4.756, 4.41, 10.92], [8.07, 7.166, 12.265], [4.426, 3.52, 13.468], [6.03, 10.327, 8.701], [4.247, 4.987, 6.533], [6.525, 0.627, 10.018], [10.263, 1.562, 8.784], [2.644, 8.607, 10.268], [8.074, 7.434, 7.704], [4.642, 2.486, 6.278], [9.298, 1.867, 6.012], [9.106, 3.44, 5.574], [10.439, 9.791, 12.177], [2.879, 0.58, 6.186], [6.531, 0.63, 11.682], [2.336, 7.04, 12.832], [4.71, 0.629, 8.16], [7.489, 8.835, 5.591], [2.763, 0.847, 12.903], [4.408, 0.924, 6.57], [1.835, 7.729, 11.4], [2.909, 1.154, 11.337], [7.22, 0.104, 7.647], [4.682, 4.806, 12.488], [5.75, 8.758, 8.464], [9.016, 5.047, 7.685], [2.831, 7.26, 6.63], [1.643, 2.093, 10.981], [2.579, 10.152, 10.725], [1.318, 0.357, 6.566], [1.547, 7.996, 7.356], [1.469, 3.491, 10.107], [3.464, 5.867, 12.726], [1.279, 4.71, 11.047], [7.268, 7.373, 6.271], [4.265, 6.544, 6.953], [5.539, 9.973, 12.032], [5.257, 3.793, 6.965], [1.049, 0.831, 8.103], [7.008, 6.787, 13.456], [5.643, 7.14, 6.311], [7.098, 10.354, 6.035], [4.2, 1.895, 10.645], [4.166, 8.129, 10.5], [0.276, 7.023, 7.639], [9.272, 10.207, 11.215], [8.1, 6.094, 14.501], [0.165, 3.08, 9.202], [8.124, 0.929, 5.374], [8.086, 7.465, 10.686], [9.9, 1.965, 19.227], [1.014, 1.872, 22.82], [1.014, 7.127, 22.818], [6.267, 3.026, 23.241], [4.422, 2.299, 17.552], [6.181, 3.446, 17.891], [9.768, 8.277, 23.243], [9.765, 9.712, 21.714], [1.07, 0.71, 19.086], [9.757, 9.972, 19.554], [2.759, 8.275, 23.244], [8.014, 7.129, 22.823], [8.014, 0.623, 21.233], [4.514, 0.623, 21.231], [2.764, 4.462, 21.721], [6.265, 8.277, 23.25], [9.765, 5.835, 23.192], [6.257, 4.694, 19.545], [2.734, 1.993, 19.44], [8.035, 10.117, 17.584], [6.231, 8.752, 18.023], [4.47, 6.188, 19.091], [8.093, 0.971, 19.075], [1.052, 9.75, 17.638], [8.018, 3.349, 21.427], [4.514, 5.874, 21.236], [1.017, 5.866, 21.238], [9.882, 7.23, 19.07], [1.016, 3.34, 21.429], [4.514, 7.125, 22.822], [6.261, 0.585, 23.188], [2.763, 9.71, 21.713], [5.113, 0.919, 14.485], [1.014, 8.59, 21.42], [2.767, 5.833, 23.193], [6.266, 4.466, 21.717], [4.43, 4.77, 17.647], [4.513, 0.853, 19.11], [4.619, 7.569, 17.579], [6.264, 9.714, 21.719], [9.768, 4.464, 21.72], [7.918, 6.116, 18.991], [2.586, 7.189, 19.021], [9.673, 4.685, 19.387], [10.074, 6.232, 14.991], [6.274, 9.992, 19.6], [2.762, 3.022, 23.249], [6.246, 7.254, 19.45], [4.515, 3.348, 21.432], [7.891, 7.62, 17.583], [2.776, 4.722, 19.654], [2.791, 3.443, 18.089], [6.439, 3.187, 15.068], [9.763, 0.582, 23.187], [4.515, 8.597, 21.434], [1.014, 0.616, 21.235], [10.358, 7.611, 16.237], [6.288, 1.986, 19.282], [8.013, 5.876, 21.239], [1.196, 4.811, 17.614], [9.647, 8.79, 17.792], [9.765, 3.025, 23.246], [6.262, 5.835, 23.191], [4.589, 10.066, 17.592], [8.015, 1.879, 22.816], [1.014, 6.049, 19.189], [8.014, 8.597, 21.432], [2.763, 0.58, 23.185], [4.513, 1.875, 22.817], [9.972, 3.432, 17.766], [2.813, 10.012, 19.614], [1.155, 2.242, 17.429], [1.726, 9.698, 12.671], [6.081, 5.528, 12.91], [1.363, 3.406, 13.425], [2.919, 8.365, 13.613], [6.112, 7.908, 14.121], [4.994, 9.515, 13.739], [2.985, 8.831, 18.058], [7.498, 4.999, 17.344], [7.939, 3.673, 10.259], [2.734, 0.696, 15.633], [7.84, 4.362, 15.513], [8.103, 2.53, 17.554], [9.824, 4.4, 15.754], [4.267, 6.181, 15.399]]}, "run_times": ["melt and quench of 2 cells with the learned potential PET-MAD, 64 runs (158 atoms): 4,064 to 5,571 s each on 4 vCPUs (AMD EPYC).", "r²SCAN relaxation, 126 runs (158 atoms): 115 to 1,168 s each on 16 vCPUs (AMD EPYC, Intel Xeon).", "HSE06 single point, 4 runs (158 atoms): 514 to 966 s each on 16 vCPUs (AMD EPYC, Intel Xeon)."]}